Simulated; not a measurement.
{"formula": "La5Rh2Ge5", "space_group": "C2/m", "property": "relaxed structure and formation energy", "method": {"name": "r²SCAN", "program": "dft", "known_error": "On alloys and other crystals with few anions or none in our tests, it missed measured formation enthalpies by 0.05 eV per atom and volumes by 1.5% on average. Its competing phases and elements may have used any of our builds. Put on one zero, their energies agreed within 0.13 meV per atom in nine of ten, but about one magnetic run in fifty ended in another state."}, "notes": ["A learned potential took the relaxation's first steps, and DFT finished it. No distortion of lower symmetry was looked for, except any that an order of spins or orbitals brings, so the crystal may be unstable against one.", "The hull is built from a list of measured and predicted phases of these elements, in the same method. Most of those were relaxed by a learned potential and then loosely by DFT, which in a few left the potential's cell as it was.", "In our tests the cohesive energies of 22 transition metals missed by 0.4 eV per atom on average, and a compound carries its elements' errors in proportion.", "The states at the Fermi level are averaged over about 0.1 eV.", "A label such as La1 counts that element's sites, in the structure's order.", "The formation energy is relative to double hcp La, fcc Rh and diamond Ge.", "Our list of phases has no other structure of this formula, so none was compared."], "structure": {"cell": {"a": 15.634, "b": 4.305, "c": 11.366, "beta": 128.65}, "sites": [["La", "2a", 0, 0, 0], ["La", "4i", 0.299, 0, 0.4111], ["La", "4i", 0.376, 0, 0.1878], ["Rh", "4i", 0.3872, 0, 0.7314], ["Ge", "2c", 0, 0, 0.5], ["Ge", "4i", 0.0571, 0, 0.3209], ["Ge", "4i", 0.302, 0, 0.8603]], "relaxed_in": "r²SCAN", "before_relaxation": {"source": "a calculated one from the Alexandria database", "space_group": "C2/m", "cell": {"a": 15.717, "b": 4.34, "c": 11.591, "beta": 130.58}, "sites": [["La", "2a", 0, 0, 0], ["La", "4i", 0.2998, 0, 0.415], ["La", "4i", 0.3755, 0, 0.1847], ["Rh", "4i", 0.3889, 0, 0.7396], ["Ge", "2c", 0, 0, 0.5], ["Ge", "4i", 0.0565, 0, 0.317], ["Ge", "4i", 0.2927, 0, 0.8513]]}}, "values": {"formation_energy_eV_per_atom": -0.884, "energy_above_hull_meV_per_atom": 97, "cohesive_energy_eV_per_atom": 5.04, "band_gap_eV": 0.0, "states_at_fermi_level_per_eV_per_atom": 0.48, "unenhanced_sommerfeld_coefficient_mJ_per_K2_per_mol_of_atoms": 1.14, "density_g_per_cm3": 7.02, "volume_Å3_per_atom": 24.9, "magnetic_order": "none", "dimensions_of_bonding": 3, "is_polar": false, "nearest_neighbours_Å": {"Rh–Ge": 2.52, "Ge–Ge": 2.68, "La–Rh": 2.98, "La–Ge": 3.1}, "neighbours": {"La1": "6 Ge (2 at 3.17 and 4 at 3.26 Å) and 4 Rh at 3.22 Å", "La2": "3 Rh (1 at 2.98 and 2 at 3.14 Å), 7 Ge at 3.23 to 3.40 Å and 3 La (1 at 3.42 and 2 at 3.87 Å)", "La3": "7 Ge at 3.10 to 3.52 Å, 1 Rh at 3.21 Å and 1 La at 3.42 Å", "Rh": "3 Ge (1 at 2.52 and 2 at 2.53 Å) and 6 La at 2.98 to 3.22 Å", "Ge1": "2 Ge at 2.68 Å (180° apart) and 8 La (4 at 3.40 and 4 at 3.52 Å)", "Ge2": "2 Rh at 2.53 Å, 1 Ge at 2.68 Å and 6 La at 3.10 to 3.24 Å", "Ge3": "1 Rh at 2.52 Å and 7 La at 3.13 to 3.28 Å"}, "lowest_mixture_of_other_formulas": [{"formula": "La4Ge3", "space_group": "I-43d", "share_of_atoms": 0.446, "formation_energy_eV_per_atom": -0.974, "structure_is_by_analogy": true}, {"formula": "La3Rh4Ge4", "space_group": "Immm", "share_of_atoms": 0.378, "formation_energy_eV_per_atom": -0.993, "structure_is_from": "the Materials Project"}, {"formula": "La2RhGe3", "space_group": "P6/mmm", "share_of_atoms": 0.176, "formation_energy_eV_per_atom": -0.969, "structure_is_by_analogy": true}], "energy_above_that_mixture_meV_per_atom": 97}, "notes_on_the_results": {"notes": ["No lower state came from starting with parallel or opposed spins."]}, "run_times": {"relaxation_and_ground_state": ["The learned potential PET-MAD, first guess at the structure, which DFT may not use (12 atoms): 19 s on 4 vCPUs (AMD EPYC).", "r²SCAN single point, 5 runs (12 atoms): from 30 s (120 k-points, light settings) to 54 s (40 k-points, spin-polarised) on 4 vCPUs (Intel Xeon), summing to 3.3 min.", "r²SCAN single point, 9 runs: from 8 s (12 atoms, 120 k-points, spin-polarised, light settings) to 47 s (24 atoms, 72 k-points, spin-polarised, light settings) on 16 vCPUs, summing to 2.8 min.", "r²SCAN relaxation (12 atoms, 135 k-points, 6 steps): 17 s on 16 vCPUs (AMD EPYC).", "r²SCAN single point with band energies (12 atoms, 180 k-points, bands at 225 k-points): 26 s on 16 vCPUs (AMD EPYC).", "Together these used 70 vCPU-minutes."]}}